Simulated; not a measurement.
{"formula": "Y5Co2Bi", "space_group": "I4/mcm", "property": "relaxed structure and formation energy", "method": {"name": "r²SCAN", "program": "dft", "known_error": "On magnetic metals in our tests, it missed measured formation enthalpies by 0.08 eV per atom and volumes by 2% on average. Its competing phases and elements may have used any of our builds. Put on one zero, their energies agreed within 0.13 meV per atom in nine of ten, but about one magnetic run in fifty ended in another state."}, "notes": ["A learned potential took the relaxation's first steps, and DFT finished it. No distortion of lower symmetry was looked for, except any that an order of spins or orbitals brings, so the crystal may be unstable against one.", "The values with spin–orbit coupling rest on a further run, with no atom moved and the spins started along c. All the others leave it out.", "The hull is built from a list of measured and predicted phases of these elements, in the same method. Most of those were relaxed by a learned potential and then loosely by DFT, which in a few left the potential's cell as it was.", "In our tests the cohesive energies of 22 transition metals missed by 0.4 eV per atom on average, and a compound carries its elements' errors in proportion.", "Without spin–orbit coupling, which lowers free atoms of Tl, Pb, Bi and Po, the cohesive energy is too high.", "The states at the Fermi level are averaged over about 0.1 eV.", "A label such as Y1 counts that element's sites, in the structure's order.", "The formation energy is relative to hcp Y (ferromagnetic in r²SCAN, unlike the real metal; the moments lower that metal by about 40 meV per Y atom), ferromagnetic fcc Co (lower in r²SCAN than its usual form) and rhombohedral Bi.", "Our list of phases has no other structure of this formula, so none was compared.", "r²SCAN puts the magnetic metals Cr, Fe and Co too low in energy beside many of their compounds, so one that has been made can seem unstable, most of all where that element is among its competing phases. In our tests, the formation energies of CoSb, Co₂P, Zr₂Co, HfCo₂, FeGe, FeSi and Cr₃Si lay about 0.1 to 0.2 eV per atom above measured ones, but those of Pt's alloys with Cr or Fe (CrPt₃, FePt, FePt₃ and Fe₃Pt) lay about as far below.", "r²SCAN can give a metal moments that are too large, or that the real one lacks, and can choose the wrong order."], "caution": "Some of these results are doubtful; see the notes after them.", "structure": {"cell": {"a": 7.806, "c": 13.296}, "sites": [["Y", "4c", 0, 0, 0], ["Y", "16l", 0.1542, 0.6542, 0.1333], ["Co", "8h", 0.3649, 0.8649, 0], ["Bi", "4a", 0, 0, 0.25]], "relaxed_in": "r²SCAN", "before_relaxation": {"source": "a calculated one, made by putting other elements into a structure from the Materials Project or the Crystallography Open Database and relaxing it with the learned potential PET-OMat", "space_group": "I4/mcm", "cell": {"a": 7.659, "c": 13.696}, "sites": [["Y", "4c", 0, 0, 0], ["Y", "16l", 0.157, 0.657, 0.1294], ["Co", "8h", 0.3623, 0.8623, 0], ["Bi", "4a", 0, 0, 0.25]]}}, "values": {"formation_energy_eV_per_atom": -0.311, "energy_above_hull_meV_per_atom": 55, "cohesive_energy_eV_per_atom": 4.35, "band_gap_eV": 0.0, "states_at_fermi_level_per_eV_per_atom": 0.51, "unenhanced_sommerfeld_coefficient_mJ_per_K2_per_mol_of_atoms": 1.21, "density_g_per_cm3": 6.32, "volume_Å3_per_atom": 25.32, "magnetic_order": "antiferromagnetic", "kind_of_order_is_decided_in_this_method": true, "net_moment_μB_per_formula_unit": 0.0, "formation_energy_with_spin_orbit_eV_per_atom": -0.301, "band_gap_with_spin_orbit_eV": 0.0, "states_at_fermi_level_with_spin_orbit_per_eV_per_atom": 0.53, "dimensions_of_bonding": 3, "is_polar": false, "nearest_neighbours_Å": {"Y–Co": 2.87, "Y–Bi": 3.32}, "neighbours": {"Y1": "4 Co at 3.04 Å, 2 Bi at 3.32 Å and 8 Y at 3.45 Å", "Y2": "3 Co (2 at 2.87 and 1 at 2.92 Å), 2 Bi at 3.34 Å and 4 Y (1 at 3.40, 2 at 3.45 and 1 at 3.55 Å)", "Co": "8 Y (4 at 2.87, 2 at 2.92 and 2 at 3.04 Å) and 1 Co at 2.98 Å", "Bi": "10 Y (2 at 3.32 and 8 at 3.34 Å)"}, "lowest_mixture_of_other_formulas": [{"formula": "Y12Co5Bi", "space_group": "Immm", "share_of_atoms": 0.45, "formation_energy_eV_per_atom": -0.211, "structure_is_from": "the Materials Project"}, {"formula": "Y5CoBi2", "space_group": "Pnma", "share_of_atoms": 0.4, "formation_energy_eV_per_atom": -0.633, "structure_is_by_analogy": true}, {"formula": "YCo", "space_group": "R-3m", "share_of_atoms": 0.15, "formation_energy_eV_per_atom": -0.116, "structure_is_from": "the Materials Project"}], "energy_above_that_mixture_meV_per_atom": 55}, "notes_on_the_results": {"notes": ["In its magnetic order, a distortion shifts atoms by up to 0.02 Å, which is averaged out in the structure that is given."]}, "run_times": {"relaxation_and_ground_state": ["The learned potential PET-OMat, first guess at the structure, which DFT may not use (16 atoms): 6 s on 4 vCPUs (Intel Xeon).", "r²SCAN single point, 2 runs (16 atoms): 11 s (5×5×5 k-mesh, light settings) and 18 s (3×3×3 k-mesh, spin-polarised) on 4 vCPUs (Intel Xeon).", "r²SCAN single point, 22 runs (spin-polarised): from 11 s (16 atoms, 5×5×5 k-mesh, light settings) to 2.9 min (32 atoms, 64 k-points, light settings) on 16 vCPUs, summing to 15 min.", "r²SCAN relaxation, 2 runs (spin-polarised): 37 s (16 atoms, 5×5×5 k-mesh, 9 steps) and 2.5 min (32 atoms, 60 k-points, 8 steps) on 16 vCPUs (AMD EPYC).", "r²SCAN single point with band energies (32 atoms, 128 k-points, bands at 76 k-points, spin-polarised): 2.9 min on 16 vCPUs (AMD EPYC).", "r²SCAN single point with density of states (32 atoms, 32 k-points, 256-point k-mesh for the density of states, spin-polarised): 87 s on 16 vCPUs (Intel Xeon).", "r²SCAN+SOC single point with density of states (32 atoms, 32 k-points, 256-point k-mesh for the density of states): 4.8 min on 16 vCPUs (AMD EPYC).", "Together these used 7.4 vCPU-hours."]}}